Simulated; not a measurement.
{"formula": "BaIrZnAl2", "space_group": "P4/mmm", "property": "relaxed structure and formation energy", "method": {"name": "r²SCAN", "program": "dft", "known_error": "On alloys and other crystals with few anions or none in our tests, it missed measured formation enthalpies by 0.05 eV per atom and volumes by 1.5% on average. Its competing phases and elements may have used any of our builds. Put on one zero, their energies agreed within 0.13 meV per atom in nine of ten, but about one magnetic run in fifty ended in another state."}, "notes": ["A learned potential took the relaxation's first steps, and DFT finished it. No distortion of lower symmetry was looked for, except any that an order of spins or orbitals brings, so the crystal may be unstable against one.", "The values with spin–orbit coupling rest on a further run, with no atom moved and the spins started along c. All the others leave it out.", "The hull is built from a list of measured and predicted phases of these elements, in the same method. Most of those were relaxed by a learned potential and then loosely by DFT, which in a few left the potential's cell as it was.", "In our tests the cohesive energies of 22 transition metals missed by 0.4 eV per atom on average, and a compound carries its elements' errors in proportion.", "The states at the Fermi level are averaged over about 0.1 eV.", "The formation energy is relative to bcc Ba, fcc Ir, hcp Zn and fcc Al.", "Our list of phases has no other structure of this formula, so none was compared."], "caution": "Some of these results are doubtful; see the notes after them.", "values": {"formation_energy_eV_per_atom": -0.54, "energy_above_hull_meV_per_atom": 67, "cohesive_energy_eV_per_atom": 4.1, "band_gap_eV": 0.0, "states_at_fermi_level_per_eV_per_atom": 0.42, "unenhanced_sommerfeld_coefficient_mJ_per_K2_per_mol_of_atoms": 0.99, "density_g_per_cm3": 6.55, "volume_Å3_per_atom": 22.77, "magnetic_order": "ferromagnetic", "kind_of_order_is_decided_in_this_method": true, "net_moment_μB_per_formula_unit": 0.47, "formation_energy_with_spin_orbit_eV_per_atom": -0.534, "band_gap_with_spin_orbit_eV": 0.0, "states_at_fermi_level_with_spin_orbit_per_eV_per_atom": 0.42, "dimensions_of_bonding": 3, "is_polar": false, "nearest_neighbours_Å": {"Ir–Al": 2.39, "Ir–Zn": 2.49, "Ba–Zn": 3.38}, "neighbours": {"Ba": "4 Zn at 3.38 Å and 8 Al at 3.45 Å [cuboctahedron]", "Ir": "4 Al at 2.39 Å and 2 Zn at 2.49 Å", "Zn": "2 Ir at 2.49 Å (180° apart) and 4 Ba at 3.38 Å", "Al": "2 Ir at 2.39 Å (180° apart), 4 Al at 3.38 Å, 4 Ba at 3.45 Å and 4 Zn at 3.45 Å"}, "lowest_mixture_of_other_formulas": [{"formula": "IrAl2", "space_group": "Cmcm", "share_of_atoms": 0.4, "formation_energy_eV_per_atom": -0.881, "structure_is_by_analogy": true}, {"formula": "Ba2Zn3", "space_group": "Immm", "share_of_atoms": 0.333, "formation_energy_eV_per_atom": -0.215, "structure_is_from": "Alexandria"}, {"formula": "BaIrAl2", "space_group": "Cmcm", "share_of_atoms": 0.267, "formation_energy_eV_per_atom": -0.686, "structure_is_by_analogy": true}], "energy_above_that_mixture_meV_per_atom": 67}, "structure": {"cell": {"a": 4.785, "c": 4.971}, "sites": [["Ba", "1a", 0, 0, 0], ["Ir", "1d", 0.5, 0.5, 0.5], ["Zn", "1c", 0.5, 0.5, 0], ["Al", "2e", 0, 0.5, 0.5]], "relaxed_in": "r²SCAN", "before_relaxation": {"source": "a calculated one from the Alexandria database", "space_group": "P4/mmm", "cell": {"a": 4.817, "c": 5}, "sites": [["Ba", "1a", 0, 0, 0], ["Ir", "1d", 0.5, 0.5, 0.5], ["Zn", "1c", 0.5, 0.5, 0], ["Al", "2e", 0, 0.5, 0.5]]}}, "notes_on_the_results": {"notes": ["DFT often gives a metal weak moments that the real one lacks, so this one's may not be real."]}, "run_times": {"relaxation_and_ground_state": ["The learned potential PET-MAD, first guess at the structure, which DFT may not use (5 atoms): 11 s on 4 vCPUs (AMD EPYC).", "r²SCAN single point, 10 runs: from 9 s (5 atoms, 288 k-points, light settings) to 31 s (5 atoms, 768 k-points, spin-polarised) on 4 vCPUs (Intel Xeon), summing to 2.4 min.", "r²SCAN relaxation (5 atoms, 320 k-points, spin-polarised, 4 steps): 22 s on 4 vCPUs (Intel Xeon).", "r²SCAN single point with band energies (5 atoms, 768 k-points, bands at 193 k-points, spin-polarised): 9 s on 16 vCPUs (Intel Xeon).", "r²SCAN single point with density of states (5 atoms, 216 k-points, 1,728-point k-mesh for the density of states, spin-polarised): 35 s on 4 vCPUs (Intel Xeon).", "r²SCAN+SOC single point with density of states (5 atoms, 216 k-points, 1,728-point k-mesh for the density of states): 16 s on 16 vCPUs (Intel Xeon).", "Together these used 21 vCPU-minutes."]}}